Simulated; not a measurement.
{"series": "Loss of CO from M(CO)5(NCMe) as a neutral molecule, in the gas", "what_changes": "the central atom, M", "about": "These values are gathered from the members' own records, and the series may have further members that aren't given here. A pair of members is compared in the methods that have both. The methods disagree on it if two put it in opposite orders, each by more than any stated margin, and it's otherwise too close to tell if one is within that margin. Signs are counted likewise. A percentage is null where the mean size is within the margin. Agreement between methods doesn't show that they're right.", "quantities": [{"quantity": "the reaction's enthalpy at 298 K, in kJ/mol", "methods_and_checks": ["Single points, in Gaussian bases, on PBE0-D3(BJ) structures, with shared vibrational and spin–orbit terms. CCSD(T) is in a triple-zeta basis, with MP2's correction to quadruple zeta. A member may never have been made. The check that follows covers only the members that are marked as within it. On 25 measured binding enthalpies of neutral ligands (mostly CO on transition metals, and amines and ethers on group 13), ωB97M-V is off by a mean of 13 kJ/mol (12%), and misses the marks that were set beforehand."], "members": [{"member": "Cr(CO)5(NCMe)", "note": "It's within the check. The DFT code warned of Cr(CO)5(NCMe) in CCSD(T) (failed full ci check), so that method's value is less sure. The DFT code warned of Cr(CO)4(NCMe) in CCSD(T) (failed full ci check), so that method's value is less sure.", "ωB97M-V": 142.9, "PBE0-D3(BJ)": 163.4, "r²SCAN-D4": 167.4, "ωB97M(2)": 163.6, "CCSD(T)": 153.9}, {"member": "Mo(CO)5(NCMe)", "note": "It's within the check. ", "ωB97M-V": 143.6, "PBE0-D3(BJ)": 159.7, "r²SCAN-D4": 161.3, "ωB97M(2)": 155.0, "CCSD(T)": 147.3}, {"member": "W(CO)5(NCMe)", "note": "It's within the check. ", "ωB97M-V": 169.3, "PBE0-D3(BJ)": 186.1, "r²SCAN-D4": 188.3, "ωB97M(2)": 181.0, "CCSD(T)": 169.5}], "agreement": {"margin": 4.0, "all methods": {"on_each_member's_sign": {"agree": 3, "disagree": 0}, "on_each_pair's_order": {"agree": 2, "disagree": 0, "too_close_to_tell": 1}}, "PBE0-D3(BJ) against ωB97M-V": {"on_each_member's_sign": {"agree": 3, "disagree": 0}, "on_each_pair's_order": {"agree": 2, "disagree": 0, "too_close_to_tell": 1}, "mean_difference": 17.8, "mean_absolute_difference_as_percent_of_the_mean_size": 11.7, "mean_absolute_difference_in_changes_between_members_as_percent_of_their_mean_size": 16.7}, "r²SCAN-D4 against ωB97M-V": {"on_each_member's_sign": {"agree": 3, "disagree": 0}, "on_each_pair's_order": {"agree": 2, "disagree": 0, "too_close_to_tell": 1}, "mean_difference": 20.4, "mean_absolute_difference_as_percent_of_the_mean_size": 13.4, "mean_absolute_difference_in_changes_between_members_as_percent_of_their_mean_size": 25.8}, "ωB97M(2) against ωB97M-V": {"on_each_member's_sign": {"agree": 3, "disagree": 0}, "on_each_pair's_order": {"agree": 2, "disagree": 0, "too_close_to_tell": 1}, "mean_difference": 14.6, "mean_absolute_difference_as_percent_of_the_mean_size": 9.6, "mean_absolute_difference_in_changes_between_members_as_percent_of_their_mean_size": 35.2}, "CCSD(T) against ωB97M-V": {"on_each_member's_sign": {"agree": 3, "disagree": 0}, "on_each_pair's_order": {"agree": 2, "disagree": 0, "too_close_to_tell": 1}, "mean_difference": 4.97, "mean_absolute_difference_as_percent_of_the_mean_size": 3.3, "mean_absolute_difference_in_changes_between_members_as_percent_of_their_mean_size": 40.9}}}, {"quantity": "the length of the bond that breaks, in Å", "methods_and_checks": ["Relaxed in PBE0-D3(BJ), in the DFT code. On 33 measured gas-phase bond lengths, PBE0-D3(BJ) is off by a mean of 0.009 Å (0.5%), and passes the marks that were set beforehand."], "members": [{"member": "Cr(CO)5(NCMe)", "PBE0-D3(BJ)": 1.888}, {"member": "Mo(CO)5(NCMe)", "PBE0-D3(BJ)": 2.043}, {"member": "W(CO)5(NCMe)", "PBE0-D3(BJ)": 2.039}]}]}